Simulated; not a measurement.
{"formula": "CaGe2", "space_group": "R-3m", "property": "Seebeck coefficient against doping and temperature", "of": {"carriers": "holes"}, "method": {"name": "Boltzmann equation at a constant relaxation time, on r²SCAN's bands with spin–orbit coupling", "program": "The DFT code and BoltzTraP2 26.3.1", "known_error": "In our tests on six undoped semimetals at 300 K, it had the wrong sign in four, and missed the measured coefficients by 9 to 177 μV/K. In later tests with the DFT code on ScAs and WSi₂, whose bands overlap by over 1 eV, it had the right signs, and missed their small coefficients by up to 7 μV/K. Our only test on a doped crystal whose bands overlap by over 0.1 eV in r²SCAN was Cu₃SbSe₄, which is really a semiconductor, and there it missed measured coefficients by up to 340 μV/K."}, "notes": ["Each mass is that of one parabolic band with as many holes and the same conductivity or Seebeck coefficient. Those are of the holes alone, and count the undoped crystal's own among them.", "The values without an axis are for grains of all orientations side by side.", "While one sign of carrier conducts, the coefficient depends on how the relaxation time changes with energy, and not on its length. The second set of values has scattering in proportion to the density of states, which in doped crystals missed measurements by more, nearly always falling short, and sometimes had the wrong sign. Among undoped semimetals it had the measured sign in CoSi, NbP, NbAs, TaAs and ScAs, but on r²SCAN's bands not in Fe₂VAl.", "Doping only moves the Fermi level in the static crystal's bands, which is crude at 10²¹ per cm³. Phonon drag and polarons are left out, and whether the crystal can be so doped or so heated isn't calculated."], "caution": "Some of these results are doubtful; see the notes after them.", "structure": {"cell": {"a": 3.974, "c": 15.719}, "sites": [["Ca", "3a", 0, 0, 0], ["Ge", "6c", 0, 0, 0.2015]], "relaxed_in": "r²SCAN", "starting_structure": "a calculated one from the Materials Project"}, "values": {"net_doping_per_cm3": [1e+18, 1e+19, 1e+20, 1e+21], "seebeck_coefficient_microvolt_per_K": {"300 K": [-25, -25, -24, 9], "600 K": [-41, -41, -38, 16], "900 K": [-51, -51, -47, 19]}, "seebeck_coefficient_with_scattering_by_density_of_states_microvolt_per_K": {"300 K": [15, 16, 24, -3], "600 K": [54, 54, 60, -2], "900 K": [65, 65, 65, 2]}, "seebeck_coefficient_by_axis_microvolt_per_K": {"a": {"300 K": [-33, -33, -33, 9], "600 K": [-58, -58, -56, 17], "900 K": [-77, -76, -72, 19]}, "c": {"300 K": [-16, -16, -15, 8], "600 K": [-24, -23, -21, 15], "900 K": [-24, -24, -21, 19]}}, "conductivity_over_relaxation_time_1e18_per_ohm_m_s": {"300 K": [71, 70, 67, 67], "600 K": [72, 71, 68, 67], "900 K": [74, 74, 71, 68]}, "conductivity_over_relaxation_time_by_axis_1e18_per_ohm_m_s": {"a": {"300 K": [54, 53, 50, 42], "600 K": [54, 54, 51, 42], "900 K": [56, 56, 53, 43]}, "c": {"300 K": [110, 100, 100, 120], "600 K": [110, 110, 100, 120], "900 K": [110, 110, 110, 120]}}, "undoped_seebeck_coefficient_microvolt_per_K": {"300 K": -25, "600 K": -41, "900 K": -51}, "undoped_seebeck_coefficient_with_scattering_by_density_of_states_microvolt_per_K": {"300 K": 15, "600 K": 54, "900 K": 65}, "undoped_seebeck_coefficient_by_axis_microvolt_per_K": {"a": {"300 K": -33, "600 K": -58, "900 K": -77}, "c": {"300 K": -16, "600 K": -24, "900 K": -24}}, "undoped_conductivity_over_relaxation_time_1e18_per_ohm_m_s": {"300 K": 71, "600 K": 72, "900 K": 74}, "undoped_conductivity_over_relaxation_time_by_axis_1e18_per_ohm_m_s": {"a": {"300 K": 54, "600 K": 54, "900 K": 56}, "c": {"300 K": 110, "600 K": 110, "900 K": 110}}, "undoped_carriers_of_each_sign_per_cm3": {"300 K": 4.5e+20, "600 K": 4.7e+20, "900 K": 5.1e+20}, "fermi_level_below_the_valence_band_top_eV": {"300 K": [0.75, 0.75, 0.76, 1.1], "600 K": [0.76, 0.76, 0.78, 1.1], "900 K": [0.78, 0.79, 0.8, 1.1]}, "conductivity_mass_in_electron_masses": {"300 K": [0.3, 0.3, 0.31, 0.42], "600 K": [0.31, 0.31, 0.32, 0.42], "900 K": [0.32, 0.32, 0.33, 0.43]}, "seebeck_mass_in_electron_masses": {"300 K": [0.21, 0.21, 0.22, 0.28], "600 K": [0.22, 0.22, 0.22, 0.28], "900 K": [0.23, 0.23, 0.23, 0.29]}, "highest_power_factor_over_relaxation_time_1e10_W_per_m_K2_s": {"300 K": 0.49, "600 K": 1.7, "900 K": 2.5}, "doping_at_that_power_factor_per_cm3": {"300 K": 1e+21, "600 K": 1e+21, "900 K": 1e+21}, "seebeck_coefficient_at_that_power_factor_microvolt_per_K": {"300 K": 9, "600 K": 16, "900 K": 19}, "overlap_of_these_bands_eV": 0.88}, "ground_state": {"method": "r²SCAN", "program": "dft", "energy_above_hull_meV_per_atom": 0, "magnetic_order": "none"}, "notes_on_the_results": {"notes": ["The undoped crystal's own electrons and holes change the coefficient by 10 μV/K or more up to 10²⁰ per cm³ at 300 K, up to 10²⁰ at 600 K and up to 10²⁰ at 900 K, and the second set's often at heavier doping and lower temperature too. Those values, of which some even have their sign reversed, hang on the overlap, and on giving electrons and holes the same relaxation time. r²SCAN can close a real gap.", "The bands have an overlap of 0.88 eV, against an overlap of 0.75 eV without spin–orbit coupling. A narrow gap or an overlap can change much with the method, and these results with it.", "Within 0.3 eV of their top, the valence bands have maxima at a point near k = (0.03, 0.04, 1.49) (6 valleys). Here k is in the reciprocal axes of the conventional cell. Valleys with a barrier of under 15 meV between them count as one.", "BoltzTraP2 interpolated the bands from 585 k-points that symmetry leaves distinct, and misses further points in and around the overlap by about 4 meV.", "If the real crystal has a gap, even HSE06 may leave it too narrow or closed, since the structure was relaxed without one, which can move the bonds that set it.", "The undoped values hang on the overlap, and the coefficient above all on the assumption that electrons and holes have the same relaxation time. At 300, 600 and 900 K the two sets disagree even in its sign, so the bands alone don't settle it.", "The highest power factor is sought among the dopings of 10¹⁷ to 10²¹ per cm³ that give the coefficient the carriers' own sign, and leave the Fermi level within 0.5 eV of the overlap. At 600 and 900 K it is still rising at one of those limits. At 300, 600 and 900 K its coefficient is under 100 μV/K in size, so the carriers' own conduction of heat would leave a poor thermoelectric."]}, "run_times": {"this_property": ["r²SCAN+SOC single point with band energies, 3 runs (3 atoms, 864 k-points): from 8 s (bands at 72 k-points) to 13 s (bands at 291 k-points) on 16 vCPUs (AMD EPYC), summing to 32 s.", "BoltzTraP2, band interpolation and Boltzmann transport (3 atoms, 7 bands, 585 irreducible k-points): 11 s on 4 vCPUs (AMD EPYC).", "BoltzTraP2, band interpolation and search for valleys (3 atoms, 7 bands, 585 irreducible k-points): 8 s on 4 vCPUs (AMD EPYC).", "Together these used 9.8 vCPU-minutes."]}}